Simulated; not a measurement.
{"formula": "CsGdTeS", "space_group": "P-6m2", "property": "band gap", "method": {"name": "HSE06, without phonons or spin–orbit coupling, but for the values that name the coupling", "program": "dft", "known_error": "In our tests on 150 semiconductors to which it gave 1 to 4 eV, HSE06 missed the measured gap by 0.3 eV on average, and was up to about 1 eV too narrow in ionic ones."}, "notes": ["Whether the gap is direct is judged in the zone of the magnetic cell, which is twice as large as the crystal's primitive cell and folds its bands.", "That is with the moments along c, and is only an estimate, since a magnet's band edges may be other states in the two methods.", "The remaining notes are on the crystal's structure and ground state.", "r²SCAN+rVV10 can choose the wrong magnetic order, or give one to a crystal that really has none."], "values": {"band_gap_eV": 1.92, "gap_type": "direct", "least_direct_gap_eV": 1.92, "band_gap_with_spin_orbit_eV": 1.7}, "structure": {"cell": {"a": 4.297, "c": 16.958}, "sites": [["Cs", "1a", 0, 0, 0], ["Cs", "1d", "1/3", "2/3", 0.5], ["Gd", "2i", "2/3", "1/3", 0.2281], ["Te", "2g", 0, 0, 0.3366], ["S", "2h", "1/3", "2/3", 0.1472]], "relaxed_in": "r²SCAN+rVV10", "starting_structure": "a calculated one from the Open Quantum Materials Database"}, "ground_state": {"method": "r²SCAN+rVV10", "program": "dft", "energy_above_hull_meV_per_atom": 33, "band_gap_eV": 1.53, "band_gap_with_spin_orbit_eV": 1.32, "magnetic_order": "antiferromagnetic"}, "notes_on_the_results": {"notes": ["The gap with spin–orbit coupling is HSE06's, less the 0.22 eV that the coupling takes from the gap in r²SCAN+rVV10 on this structure."]}, "run_times": {"this_property": ["HSE06 single point with band energies (16 atoms, 18 k-points, bands at 7 k-points, spin-polarised): 3.5 min on 16 vCPUs (Intel Xeon).", "PBEsol+U single point (16 atoms, 6 k-points, spin-polarised): 16 s on 4 vCPUs (Intel Xeon).", "HSE06 single point (16 atoms, 18 k-points, spin-polarised): 79 s on 16 vCPUs (Intel Xeon).", "Together these used 77 vCPU-minutes."]}}